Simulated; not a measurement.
{"material": "amorphous SiO₂/largely crystalline HfO₂ with an oxide layer of 50% Ca and 50% La", "family": "dipole layers between amorphous silica and largely crystalline hafnia", "design": {"dopant": "Ca", "codopant": "La", "share": 50}, "added_cations_1e14_per_cm2": {"Ca": 3.63, "La": 3.63}, "method": "Learned potentials made this structure. NEP89 quenched the two films, and PET-MAD relaxed them, and then, with every mass set to 25 u, melted the middle of the stack at 5000 K, held it at 3200 K for 4.5 ps, cooled it to 1400 K in 9 ps and then to 100 K, and relaxed it. r²SCAN at 500 eV (PAW, Γ point, dipole correction) then relaxed it for up to 12 steps, towards 0.12 eV/Å. Atoms tagged 0 stayed where the potentials put them, and those tagged 2 moved as one body. The undoped stacks' and crystalline oxides' values were calculated beforehand in the DFT code, with the same PAW files. A threshold shift is the vacuum step of a blank, which is the same stack with a layer of HfO₂, less this stack's.", "check_against_measurements": "This method missed its check: for six elements, differences between mean shifts were 0.32 V off, where 0.25 was allowed and predicting no change gives 0.44. That supports a large change's direction, and not its size. The other quantities are unchecked. No measured shift was compared for Ca.", "limits": "There is no silicon channel, gate metal or fixed charge, and the layer was put at the interface by hand. The potentials have no explicit long-range electrostatics. PET-MAD's energies favour large dipoles more than r²SCAN's do, so it probably exaggerates differences between layers. The slab's free faces can set its gap. The melt's height is fixed by an assumed volume for each oxide, which the added thickness mostly repeats.", "note": "This is one small glass. Its step scatters from glass to glass by 0.6 to 1.2 V, depending on the layer, so only the mean of many is a prediction. A state's shares are as the DFT code divides it among the atoms, and another division would give other shares.", "zero_of_the_shifts": "The blank only adds HfO₂ to HfO₂, which should shift nothing, yet its vacuum step lies 0.26 ± 0.05 V from that of the stack with no layer, for an unknown cause. So the zero of these shifts is unsure by about that much, and those from the blank were mostly more negative than the measured ones.", "threshold_shift_of_all_cells_V": {"mean": -0.722, "standard_error": 0.076, "cells": 127, "mean_from_the_stack_with_no_layer": -0.454}, "r2SCAN": {"vacuum_step_hafnia_less_silica_eV": -0.553, "slab_gap_eV": 4.231, "highest_filled_state_shares": {"O": 0.95, "Si": 0.0, "Hf": 0.03, "La": 0.02, "Ca": 0.0}, "lowest_empty_state_shares": {"O": 0.46, "Si": 0.05, "Hf": 0.01, "La": 0.42, "Ca": 0.05}, "threshold_shift_V": -0.181, "largest_force_left_eV_per_angstrom": 0.091, "dopants": {"Ca": {"effective_coordination_number": 4.66, "oxygen_bond_angstrom": 2.366, "share_of_its_oxygens_on_Si": 0.59, "share_of_its_oxygens_on_Hf": 0.53}, "La": {"effective_coordination_number": 4.26, "oxygen_bond_angstrom": 2.352, "share_of_its_oxygens_on_Si": 0.54, "share_of_its_oxygens_on_Hf": 0.46}}, "Si_O_Si_bridges": 41, "oxygens_on_one_Si": 14, "O_O_bonds": 0}, "structure_from_the_learned_potentials": {"cell_angstrom": [10.5, 10.5, 29.0], "elements": "O O Si O O O O O O O Si O O O Si Si O O Si Si O O Si Si O O Si O Si Si O Si Si Si Si Si O Si Si O Si O Si O O O O O Si O O O O O O Si O O O O O O O Si O O Si O O O O O O Hf Hf Hf O O O Hf O O O O O Hf O O O Hf Hf Hf O O O Hf O O O O O Hf O O O O O O O Hf O O O O Hf O Hf O O Hf Hf O O O Hf O O O O O Hf O Hf Hf Hf Hf O Hf O O O Hf O Hf O La O La O Ca La Ca La Ca O O O Ca O O O O", "tags": "101000101101001011110110100000111000111111111010111100001000001000010111221122212111221111121222212112122121221211111212211122222221111211122221111111111111111111", "positions_angstrom": [[8.584, 8.67, 9.982], [10.096, 2.97, 6.008], [10.262, 0.705, 10.869], [10.276, 7.886, 8.131], [8.275, 9.634, 7.488], [0.673, 5.413, 7.249], [1.752, 1.93, 14.888], [6.567, 9.819, 5.343], [0.995, 6.322, 9.727], [9.125, 10.396, 11.723], [7.968, 6.648, 6.357], [4.03, 4.56, 12.97], [10.433, 0.871, 7.552], [6.603, 4.826, 8.349], [3.965, 4.253, 11.43], [10.237, 1.318, 5.998], [9.205, 10.49, 16.379], [4.388, 1.929, 14.635], [3.159, 1.946, 15.696], [1.791, 5.983, 11.081], [8.426, 7.992, 5.501], [3.961, 0.445, 10.392], [9.757, 8.946, 16.473], [3.906, 7.888, 7.907], [2.068, 7.298, 12.006], [9.047, 0.356, 5.373], [1.273, 0.52, 8.383], [5.052, 3.951, 6.527], [8.095, 9.594, 5.875], [8.754, 8.41, 8.439], [4.022, 7.306, 13.809], [3.226, 8.233, 12.754], [3.444, 1.86, 9.749], [2.573, 0.771, 5.843], [4.541, 2.48, 6.978], [5.128, 10.182, 6.008], [2.604, 9.562, 13.386], [0.114, 3.491, 12.248], [7.867, 9.384, 11.244], [7.453, 8.449, 12.444], [6.731, 4.609, 9.939], [4.479, 8.691, 11.773], [4.859, 9.564, 10.464], [3.319, 2.764, 11.104], [1.185, 4.761, 12.033], [2.347, 10.496, 7.279], [0.565, 1.833, 11.876], [4.578, 6.407, 7.758], [9.012, 3.06, 9.768], [7.374, 5.801, 10.761], [5.404, 4.229, 10.774], [7.439, 3.147, 9.912], [7.896, 7.128, 7.926], [5.435, 1.147, 6.69], [3.135, 2.264, 6.182], [9.962, 4.317, 6.97], [6.432, 9.968, 10.563], [4.354, 2.448, 8.584], [2.32, 7.533, 7.668], [6.473, 6.124, 6.0], [8.878, 5.3, 6.247], [1.109, 0.936, 5.162], [4.282, 8.576, 9.317], [0.96, 6.769, 8.143], [9.624, 3.639, 8.417], [4.681, 8.892, 6.893], [5.628, 5.337, 7.15], [1.981, 1.817, 9.072], [3.78, 10.468, 5.084], [3.213, 5.407, 10.576], [10.107, 3.612, 13.754], [0.767, 10.328, 9.848], [5.776, 5.637, 21.906], [7.031, 2.135, 23.487], [8.692, 3.886, 18.371], [6.077, 2.158, 19.776], [8.499, 5.639, 22.092], [5.777, 2.136, 21.905], [5.739, 0.386, 23.862], [3.406, 7.339, 18.512], [5.737, 7.392, 23.861], [1.908, 0.318, 20.067], [4.798, 2.185, 18.256], [5.353, 5.08, 15.477], [0.484, 3.888, 23.853], [9.616, 7.388, 22.38], [2.204, 5.563, 18.175], [9.898, 7.404, 20.246], [7.438, 2.1, 18.034], [3.397, 0.354, 18.6], [8.607, 0.45, 18.482], [7.033, 9.134, 23.487], [7.374, 5.767, 18.067], [3.252, 2.138, 22.101], [5.78, 9.133, 21.904], [9.614, 3.888, 22.379], [0.485, 0.387, 23.854], [7.529, 6.25, 14.442], [8.501, 9.137, 22.093], [4.648, 3.889, 20.251], [9.923, 5.659, 18.233], [4.363, 7.39, 22.391], [7.548, 9.143, 18.339], [8.181, 7.386, 23.91], [2.926, 3.888, 23.913], [4.633, 7.358, 20.23], [5.738, 3.89, 23.862], [0.443, 8.438, 15.558], [8.178, 3.888, 23.906], [1.776, 9.136, 23.487], [9.883, 3.862, 20.164], [0.484, 7.387, 23.854], [4.784, 9.098, 18.287], [3.35, 3.401, 16.483], [6.034, 5.624, 19.802], [7.182, 0.454, 19.99], [0.776, 2.122, 19.791], [0.527, 5.632, 21.897], [4.748, 5.599, 18.268], [1.777, 5.635, 23.486], [7.033, 5.638, 23.487], [1.905, 3.893, 20.073], [4.668, 0.398, 20.241], [9.871, 0.355, 20.123], [9.614, 0.388, 22.381], [3.249, 9.14, 22.101], [2.925, 0.388, 23.916], [3.25, 5.639, 22.1], [0.524, 2.136, 21.899], [8.18, 0.386, 23.908], [4.365, 0.388, 22.392], [7.157, 7.351, 20.067], [8.626, 7.345, 18.653], [0.863, 9.093, 19.787], [6.073, 9.159, 19.809], [4.366, 3.89, 22.39], [2.243, 2.1, 18.414], [3.35, 3.848, 18.597], [7.19, 3.904, 19.831], [0.526, 9.133, 21.899], [8.497, 2.137, 22.093], [1.778, 2.137, 23.485], [2.924, 7.388, 23.914], [0.803, 5.598, 19.754], [3.694, 7.284, 16.468], [6.244, 6.538, 12.594], [8.747, 3.883, 16.311], [9.419, 5.701, 15.169], [10.096, 8.965, 18.144], [5.85, 2.989, 16.193], [3.264, 5.34, 15.025], [2.857, 1.248, 12.968], [6.093, 6.968, 16.322], [10.11, 2.073, 15.616], [8.654, 7.704, 16.5], [9.587, 3.821, 11.066], [9.387, 1.518, 9.814], [2.556, 9.094, 15.691], [3.285, 0.562, 16.554], [2.259, 9.117, 18.201], [9.992, 2.158, 18.163], [1.905, 7.344, 19.985]]}, "structure_after_r2SCAN": {"cell_angstrom": [10.5, 10.5, 29.0], "elements": "O O Si O O O O O O O Si O O O Si Si O O Si Si O O Si Si O O Si O Si Si O Si Si Si Si Si O Si Si O Si O Si O O O O O Si O O O O O O Si O O O O O O O Si O O Si O O O O O O Hf Hf Hf O O O Hf O O O O O Hf O O O Hf Hf Hf O O O Hf O O O O O Hf O O O O O O O Hf O O O O Hf O Hf O O Hf Hf O O O Hf O O O O O Hf O Hf Hf Hf Hf O Hf O O O Hf O Hf O La O La O Ca La Ca La Ca O O O Ca O O O O", "tags": "101000101101001011110110100000111000111111111010111100001000001000010111221122212111221111121222212112122121221211111212211122222221111211122221111111111111111111", "positions_angstrom": [[8.584, 8.665, 9.977], [10.096, 2.97, 6.008], [10.255, 0.647, 10.836], [10.276, 7.886, 8.131], [8.275, 9.634, 7.488], [0.673, 5.413, 7.249], [1.588, 1.422, 14.867], [6.567, 9.819, 5.343], [1.0, 6.3, 9.715], [9.124, 10.367, 11.715], [7.968, 6.648, 6.357], [4.001, 4.541, 12.886], [10.433, 0.871, 7.552], [6.603, 4.826, 8.349], [4.01, 4.162, 11.367], [10.237, 1.318, 5.998], [9.062, 10.034, 16.356], [4.209, 1.642, 14.584], [2.995, 1.532, 15.665], [1.841, 5.828, 11.002], [8.426, 7.992, 5.501], [3.94, 0.333, 10.309], [9.596, 8.489, 16.458], [3.906, 7.888, 7.907], [2.24, 7.089, 11.938], [9.047, 0.356, 5.373], [1.273, 0.52, 8.383], [5.052, 3.951, 6.527], [8.095, 9.594, 5.875], [8.754, 8.41, 8.439], [4.113, 7.168, 13.855], [3.293, 8.05, 12.78], [3.474, 1.789, 9.738], [2.573, 0.771, 5.843], [4.541, 2.48, 6.978], [5.128, 10.182, 6.008], [2.524, 9.298, 13.411], [0.157, 3.386, 12.234], [7.871, 9.345, 11.256], [7.471, 8.4, 12.444], [6.804, 4.606, 9.923], [4.499, 8.656, 11.812], [4.873, 9.49, 10.479], [3.471, 2.623, 11.132], [1.228, 4.618, 11.948], [2.347, 10.496, 7.279], [0.595, 1.744, 11.826], [4.578, 6.407, 7.758], [9.017, 3.019, 9.761], [7.525, 5.775, 10.703], [5.493, 4.324, 10.824], [7.439, 3.111, 9.874], [7.896, 7.128, 7.926], [5.435, 1.147, 6.69], [3.135, 2.264, 6.182], [9.962, 4.317, 6.97], [6.432, 9.932, 10.581], [4.354, 2.448, 8.584], [2.32, 7.533, 7.668], [6.473, 6.124, 6.0], [8.878, 5.3, 6.247], [1.109, 0.936, 5.162], [4.324, 8.484, 9.34], [0.96, 6.769, 8.143], [9.624, 3.639, 8.417], [4.681, 8.892, 6.893], [5.628, 5.337, 7.15], [1.991, 1.8, 9.095], [3.78, 10.468, 5.084], [3.175, 5.15, 10.385], [10.236, 3.489, 13.769], [0.763, 10.281, 9.814], [5.61, 5.15, 21.869], [6.865, 1.648, 23.451], [8.504, 3.412, 18.35], [5.9, 1.688, 19.739], [8.334, 5.153, 22.056], [5.611, 1.649, 21.869], [5.573, -0.1, 23.826], [3.213, 6.862, 18.493], [5.572, 6.905, 23.825], [1.752, -0.15, 20.04], [4.624, 1.745, 18.209], [5.225, 4.656, 15.541], [0.318, 3.401, 23.817], [9.45, 6.901, 22.344], [2.01, 5.096, 18.161], [9.731, 6.91, 20.207], [7.26, 1.625, 18.014], [3.231, -0.104, 18.554], [8.429, -0.023, 18.47], [6.867, 8.647, 23.451], [7.193, 5.304, 18.034], [3.086, 1.652, 22.065], [5.614, 8.646, 21.867], [9.448, 3.401, 22.343], [0.319, -0.1, 23.818], [7.384, 5.932, 14.407], [8.335, 8.65, 22.057], [4.478, 3.404, 20.218], [9.741, 5.181, 18.162], [4.198, 6.904, 22.355], [7.372, 8.674, 18.325], [8.015, 6.899, 23.874], [2.76, 3.401, 23.877], [4.457, 6.892, 20.198], [5.572, 3.403, 23.826], [0.273, 7.931, 15.55], [8.013, 3.401, 23.869], [1.61, 8.65, 23.451], [9.707, 3.392, 20.118], [0.318, 6.901, 23.818], [4.628, 8.583, 18.223], [3.1, 2.99, 16.454], [5.851, 5.152, 19.767], [7.013, -0.017, 19.968], [0.611, 1.644, 19.757], [0.361, 5.145, 21.861], [4.545, 5.143, 18.256], [1.612, 5.149, 23.449], [6.867, 5.151, 23.45], [1.727, 3.415, 20.041], [4.5, -0.084, 20.183], [9.709, -0.132, 20.088], [9.448, -0.098, 22.345], [3.083, 8.653, 22.065], [2.759, -0.098, 23.88], [3.084, 5.152, 22.063], [0.358, 1.649, 21.863], [8.014, -0.1, 23.872], [4.199, -0.098, 22.356], [6.982, 6.875, 20.047], [8.443, 6.874, 18.638], [0.702, 8.635, 19.754], [5.894, 8.681, 19.773], [4.2, 3.403, 22.354], [2.064, 1.619, 18.372], [3.167, 3.387, 18.571], [7.015, 3.434, 19.797], [0.36, 8.646, 21.863], [8.331, 1.65, 22.057], [1.612, 1.65, 23.449], [2.758, 6.901, 23.878], [0.616, 5.125, 19.711], [3.453, 6.812, 16.429], [6.294, 6.442, 12.533], [8.554, 3.375, 16.279], [9.271, 5.295, 15.267], [9.927, 8.489, 18.12], [5.733, 2.581, 16.171], [3.154, 4.955, 14.99], [2.763, 0.961, 12.921], [5.901, 6.602, 16.289], [9.985, 1.634, 15.67], [8.465, 7.279, 16.493], [9.561, 3.707, 11.111], [9.39, 1.475, 9.783], [2.388, 8.678, 15.662], [3.208, 0.141, 16.498], [2.089, 8.672, 18.155], [9.818, 1.682, 18.131], [1.73, 6.881, 19.95]]}, "run_times": ["melt and quench of 2 cells with the learned potential PET-MAD, 64 runs (162 atoms): 2,109 to 5,651 s each on 4 vCPUs (AMD EPYC, Intel Xeon).", "r²SCAN relaxation, 128 runs (162 atoms): 99 to 1,797 s each on 16 vCPUs (AMD EPYC, Intel Xeon).", "HSE06 single point, 4 runs (162 atoms): 420 to 709 s each on 16 vCPUs (AMD EPYC)."]}